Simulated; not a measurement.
{"formula": "Ca2SnO4", "space_group": "Pbam", "property": "point defect", "of": {"defect": "N on O's site", "site": ["O", "4g", 0.2274, 0.0483, 0]}, "method": {"name": "r²SCAN supercell at one k-point, searched from several starting structures in PBEsol, relaxed in VASP, given its energies by single points in our DFT code, corrected for its size, and set against HSE06's band edges, with VASP's changes of energy in a larger supercell of 224 atoms", "program": "VASP 6.6.1 for the supercells' structures, with our DFT code for their energies, our DFT code for the band edges and the permittivity, and pydefect 0.10.1 for the correction", "known_error": "Twenty-four acceptors' levels were 0.26 eV from measured ones on average, and mostly too deep; formation energies were 0.5 eV off for Schottky and Frenkel pairs, nearly all in halides, and a like calculation of neutral oxygen vacancies was 0.8 eV off; those tests had no larger supercell, with which 21 acceptors' error fell from 0.22 to 0.16 eV. All those tests but the oxygen vacancies' had VASP's energies for the supercells, and not our DFT code's. The cells weren't relaxed again in our DFT code, which would usually change the energies only slightly. A capture's relaxation and emission peak are more sensitive to that."}, "notes": ["The remaining notes are on the crystal's structure and ground state.", "The gap in r²SCAN is typically 20 to 30% too narrow, by our tests."], "caution": "Some of these results are doubtful; see the notes after them.", "structure": {"cell": {"a": 5.743, "b": 9.717, "c": 3.266}, "sites": [["Ca", "4g", 0.0702, 0.3184, 0], ["Sn", "2b", 0, 0, 0.5], ["O", "4g", 0.2274, 0.0483, 0], ["O", "4h", 0.1357, 0.8073, 0.5]], "relaxed_in": "r²SCAN", "starting_structure": "a measured one from the Crystallography Open Database"}, "values": {"host_band_gap_eV": 4.5, "stable_charges": null, "transition_levels": [{"charges": "+3/+2", "above_valence_band_eV": 0.87, "below_conduction_band_eV": 3.63}, {"charges": "+2/+1", "above_valence_band_eV": null, "below_conduction_band_eV": null}, {"charges": "+1/0", "above_valence_band_eV": null, "below_conduction_band_eV": null}, {"charges": "0/-1", "above_valence_band_eV": 2.51, "below_conduction_band_eV": 1.98}], "formation_energy_with_fermi_level_at_valence_band_top_eV": {"+3": -0.93, "+2": -0.06, "+1": null, "0": 3.04, "-1": 5.55}, "formation_energy_with_fermi_level_in_mid_gap_eV": 3.04, "growth_for_these_energies": {"favours_the_defect": "most", "chemical_potentials_from_elements_at_0_K_eV": {"N": -1.03, "O": -3.12}, "in_equilibrium_with": ["N₂ gas at 1000 K and 1 bar", "elemental Sn", "solid CaO from the Materials Project"]}, "unpaired_electrons": {"+3": 0, "+2": 1, "+1": 0, "0": 1, "-1": 0}, "capture_of_a_carrier": {"charge_before": -1, "captures": "hole", "zero_phonon_line_eV": 2.51, "relaxation_energy_eV": 0.99, "mean_phonon_energy_meV": 52, "huang_rhys_factor": 18.9, "classical_barrier_to_nonradiative_capture_eV": 0.58, "emission_peak_if_radiative_eV": 1.52, "emission_width_at_300_K_eV": 0.61}}, "ground_state": {"method": "r²SCAN", "program": "our DFT code", "energy_above_hull_meV_per_atom": 0, "magnetic_order": "none"}, "notes_on_the_results": {"notes": ["Charges from +3 to −1 were calculated, in a supercell of 84 atoms whose images lie 11.3 Å apart. There, at one mean-value k-point, away from Γ, VASP relaxed 70 defect structures with PBEsol, and then, with r²SCAN, the best at each charge that the defect held. A relaxation stops, often at its first step in the second functional, once it is predicted to gain under 4 meV more in the first or 8 meV in the second, and that gain is counted. One that runs out of steps may have up to 50 meV left. The size correction (after Kumagai and Oba) uses a static permittivity of 10.6 to 12.8 by axis. Each of two sites of O had its own search through the charges. The numbers here are for the site O1, on which the defect costs least in r²SCAN, to within 0.05 eV, at a charge of 0.", "Aligned by the mean electrostatic potential, HSE06's valence-band top lies 0.72 eV below r²SCAN's, and its conduction-band bottom 0.25 eV above r²SCAN's, whose gap is 3.52 eV with the supercell's settings. These values leave out spin–orbit coupling, which hardly changes the ground state's gap. Unless it is said below, a deep level stays put while those edges move, so its depth changes by that edge's shift.", "The formation energies and levels are from single points in our DFT code with r²SCAN, at the same k-point, on the structures that VASP relaxed: the perfect cell's and the defect's at charges of +3, +2, +1, 0 and −1. The elements' energies are our DFT code's too, as the chemical potentials are. The structures, the spins, the orbitals that decide which states count, the changes in the larger supercell and the relaxation that follows a capture are VASP's. So are r²SCAN's own gap and band edges above, and the energy by which the perfect crystal traps a carrier, which therefore compares only roughly with the energies here. Any other structure's energy is VASP's, plus the two codes' difference at the nearest of those charges.", "With r²SCAN, VASP also relaxed the states that are stable or nearly so in a larger supercell, of 224 atoms whose images lie 15.0 Å apart, and corrected them likewise. That changed their energies by −0.06 eV at +3, +0.13 eV at +2, +0.09 eV at +1, 0.00 eV at 0 and 0.00 eV at −1. The results include those changes, while the structures, the relaxation that follows a capture and any other state's energy are the first cell's. Counting from the valence-band top, the first cell alone gave (+3/+2) at 0.67 eV; (+2/0) at 1.61 eV; (0/−1) at 2.51 eV. Not all of that is settled. A still larger cell might move (+3/+2) by up to as much again, either way.", "At a charge of −1, it has 2 Sn at 2.10 Å and 3 Ca at 2.31 to 2.68 Å, where O had 2 Sn at 2.14 Å and 3 Ca at 2.36 to 2.78 Å. At a charge of 0, with one unpaired electron and 77% of the atoms' spin on one N, it has 2 Sn at 2.16 Å and 3 Ca at 2.42 to 2.87 Å, where O had 2 Sn at 2.14 Å and 3 Ca at 2.36 to 2.78 Å. At a charge of +2, with one unpaired electron and 85% of the atoms' spin on one N and one O, it has 1 O at 1.36 Å, 2 Sn at 2.21 Å and 1 Ca at 2.82 Å, where O had 2 Sn at 2.14 Å and 3 Ca at 2.36 to 2.78 Å (of which 2 Ca are now 2.72 to 2.80 Å away), and one O atom has moved 1.9 Å towards the defect's site. At a charge of +3, it has 2 O at 1.46 to 1.53 Å, 1 Sn at 2.23 Å and 1 Ca at 2.50 Å, where O had 2 Sn at 2.14 Å and 3 Ca at 2.36 to 2.78 Å (of which 2 Ca are now 3.17 to 3.34 Å away and 1 Sn is now 4.16 Å away), and lies 1.8 Å off the site.", "At a charge of −1 the defect can capture a hole from the valence-band top, which frees 2.51 eV. The atoms then move, by 1.9 amu^½ Å in mass-weighted distance, and give 0.99 eV to phonons, so the emission peaks at 1.52 eV. Of that relaxation, 0.35 eV is the correction for the cell's size, mostly for the ions' polarisation beyond it. The motion and its forces are only those within the cell. By the forces that set off that motion, the phonons' mean energy is 52 meV, and so the Huang–Rhys factor is 19. That makes the band 0.54 eV wide at half its height in the cold, and 0.61 eV at 300 K. The two states' parabolas cross 0.58 eV up, which is the classical barrier to capture without light. Any error in HSE06's gap passes into these energies. Stiff modes rule the phonons' mean energy, so the Huang–Rhys factor is a lower bound. The hole is taken from its band's edge, though by this method it first traps itself in this crystal, by 0.57 eV, which would lower the zero-phonon line by as much. In our tests in GaN, this method's emission peaks were 0.15 to 0.9 eV too low.", "The levels on the other site are only for information, and are from r²SCAN's energies in the first supercell, counted from HSE06's valence-band top. On O2 it costs 0.53 eV more in mid-gap, and has (+3/0) at 1.43 eV; (0/−1) at 2.55 eV.", "The closed shell at a charge of +1 came out unstable beside a stable open one, from whose structure it wasn't started. So a lower form or spin of it may have been missed, and its energy and levels aren't settled.", "These numbers aren't settled, and are only for information. The charges that came out stable are +3, +2, 0 and −1. With the Fermi level at the valence-band top, the formation energy came out at 2.26 eV at a charge of +1. Counted from the valence-band top, the runs put the level (+2/0) at 1.55 eV.", "N₂ and O₂ are taken as no richer than at 1000 K and 1 bar, and all else is at 0 K. With the Fermi level less than 0.31 eV above the valence-band top its energy is below zero, so it would form until it had pushed the Fermi level back.", "Its structure at a charge of +1 isn't described here, and may differ by bonds that are broken or made. Only the nearest neighbours are listed, so longer bonds may be left out. An element's sites are numbered in the order in which the structure lists them. HSE06 often makes so wide a gap too narrow, by a few tenths of an eV or, in the widest, by over 2 eV, so levels may lie further from one edge or both than is given, and one just inside the true gap may be missed. The edges' error also passes into the formation energies of charged states, and of those with a shallow or localised carrier."]}, "run_times": {"this_property": ["Our DFT code, r²SCAN single point, 7 runs: from 6 s (14 atoms, 60 k-points) to 2.4 min (84 atoms, 1 k-point, spin-polarised, charged cell) on 4 vCPUs (Intel Xeon), summing to 9.6 min.", "Our DFT code, HSE06 single point with band energies (14 atoms, 30 k-points, bands at 7 k-points): 50 s on 16 vCPUs (AMD EPYC).", "Our DFT code, r²SCAN single point with band energies (14 atoms, 135 k-points, bands at 4 k-points): 12 s on 4 vCPUs (AMD EPYC).", "Our DFT code, r²SCAN DFPT Γ-point phonons, permittivity and Born charges with their ground state (14 atoms, 60 k-points, further k-points of its own for the field's response): 73 s on 4 vCPUs (Intel Xeon).", "pydefect, finite-size charge corrections, 75 runs: 2 to 3 s each on 4 vCPUs, summing to 2.9 min.", "Its runs, timed or not, include those on the perfect crystal, and any on an element, but not those behind its hull of competing phases."]}}